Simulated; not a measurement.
{"formula": "CsKSn2Bi2", "space_group": "P3m1", "property": "refractive index and optical absorption", "method": {"name": "r²SCAN+rVV10 by independent particles, moved to HSE06's gap, without excitons, local fields, phonons or spin–orbit coupling", "program": "dft", "known_error": "In our tests on 54 crystals with direct gaps over 1.2 eV, it missed the refractive index measured below the gap by 3% on average, while Abbe numbers were about a quarter too high, and absorption near the edge was often only half the measured."}, "notes": ["Coordinates of k are in the reciprocal axes of the conventional cell.", "The remaining notes are on the crystal's structure and ground state.", "The ground state's two gaps alone don't show whether spin–orbit coupling has inverted the bands.", "Without spin–orbit coupling, the gap in r²SCAN+rVV10 of a compound of Pb, Bi or Po can be far wider than the real one, as it is in PbTe and Bi₂Te₃."], "caution": "Some of these results are doubtful; see the notes after them.", "values": {"refractive_index_at_long_wavelengths": 3.89, "electronic_permittivity": 15.1, "refractive_index_at_589_nm": 4.16, "refractive_index_at_589_nm_by_polarisation": {"across c": 4.56, "along c": 3.24}, "birefringence_at_long_wavelengths": 0.41, "birefringence_at_589_nm": 1.322, "abbe_number": null, "onset_of_direct_absorption_at_1_per_μm_eV": 0.28, "onset_above_band_gap_eV": 0.1, "onset_of_direct_absorption_at_10_per_μm_eV": 1.4, "direct_absorption_at_589_nm_per_μm": 34, "efficiency_of_an_ideal_solar_cell_0.5_μm_thick_by_direct_absorption_percent": 1.0}, "structure": {"cell": {"a": 4.535, "c": 13.541}, "sites": [["Cs", "1a", 0, 0, 0], ["K", "1b", "1/3", "2/3", 0.4995], ["Sn", "1c", "2/3", "1/3", 0.3143], ["Sn", "1c", "2/3", "1/3", 0.7878], ["Bi", "1a", 0, 0, 0.6805], ["Bi", "1b", "1/3", "2/3", 0.2071]], "relaxed_in": "r²SCAN+rVV10", "starting_structure": "a calculated one from the Open Quantum Materials Database"}, "ground_state": {"method": "r²SCAN+rVV10", "program": "dft", "energy_above_hull_meV_per_atom": 7, "magnetic_order": "none"}, "notes_on_the_results": {"notes": ["Every transition is moved up by 0.04 eV, which makes the least direct gap 0.28 eV, as in HSE06. The band gap in HSE06 is 0.18 eV, and without phonons nothing is absorbed between the two.", "The transition across r²SCAN+rVV10's least direct gap, at a point near k = (0.04, 0.01, 0), is allowed: its Kane energy 2|p|²/m is 2.39 eV, as a mean over polarisations (2.0 across c and 3.2 along c).", "Up to 7 eV, the mean ε₂, smoothed by 0.1 eV, has peaks of 3.8 at 0.4 eV, 19 at 3.0 eV and 12 at 3.7 eV.", "Light of 589 nm lies above the direct gap, so the index there is the real part of a complex one, which we haven't tested and which can change fast with the wavelength. The mean index doesn't rise from 656 nm to 486, where it is 4.07 and 3.60, so it has no Abbe number.", "Sunlight (AM1.5G) offers 69.0 mA/cm² above the band gap of 0.18 eV, of which a film 500 nm thick on a mirror, with no reflection at its front, absorbs 66.2 by direct transitions. With only the radiative loss of a perfect absorber with that gap, a film's efficiency would be 1.0%.", "Spin–orbit coupling, which is left out, narrows the least direct gap by 0.07 eV, and may move the onsets by as much. A solar cell's efficiency could be far from this one.", "Spin–orbit coupling may invert these bands, which would make this spectrum's edge false.", "The onsets share the error of HSE06's gap. In our tests on 27 semiconductors to which it gave under 1 eV, HSE06 missed the measured gap by 0.2 eV on average."]}, "run_times": {"this_property": ["HSE06 single point with band energies, 4 runs (6 atoms, 72 k-points): from 27 s (bands at 20 k-points) to 77 s (bands at 21 k-points) on 16 vCPUs, summing to 2.9 min.", "r²SCAN+rVV10 single point with independent-particle optics (6 atoms, 144 k-points, 79 bands, k·p interpolation between the k-points): 34 s on 4 vCPUs (Intel Xeon).", "r²SCAN+rVV10 single point with independent-particle optics (6 atoms, 144 k-points, 1 k-point for the optics, 9 empty bands): 28 s on 4 vCPUs (Intel Xeon).", "Together these used 50 vCPU-minutes."]}}